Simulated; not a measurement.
{"material": "amorphous Zr₅₄Cu₄₆", "family": "amorphous metals", "design": {"base": "Cu", "second": "Zr", "second_percent": 54, "third": null, "third_percent": 0, "fourth": null, "fourth_percent": 0}, "nominal_atomic_percent": {"Cu": 46.0, "Zr": 54.0}, "method": "One cell of this glass, which learned potentials quenched from the melt and DFT then relaxed. One cell's values scatter about the glass's. So fast a quench leaves more disorder than a real glass has, and the composition may really crystallise or unmix. VASP then calculated the cells in r²SCAN at one k-point, without spin. A cell counts as relaxed if no force is over 0.15 eV/Å. A learned potential proposes how the ions follow a strain, and directions in which it slides are pinned. That can leave one cell's modulus a fifth too high. The moduli are Voigt's averages, an upper bound. Neighbours are counted within the mean of their solid-angle shells, and their means are over the atoms. The mean bond length is over all those pairs. The check against measurements used each kind of bond's median instead, and not this mean. The formation energy is from the elements' crystals and molecules, whose runs had their own cutoff and k-meshes, with no correction.", "check_against_measurements": {"summary": "Against measurements on amorphous metals, this method's mean error, and its root-mean-square error in a change, were: density 3% high and 9% (31 cases); Young's modulus 9% low and 17% (58 cases, and 2 with no value). Over amorphous materials of all sorts, they were 1% high and 2% for 50 bond lengths, and 1% high and 13% for 53 coordination numbers. No formation energy or thermal conductivity was compared. Magnetisations were compared almost only for alloys rich in Fe, Co and Ni. The spins start parallel, so a dilute alloy can keep a moment here and really be no ferromagnet, as Co₄₅Y₅₅ did, with 0.12 T.", "properties": {"density": {"bar": "missed, with an error in a change of 9%, against a bar of 5.5% and 80% for predicting no change", "least_change_taken_as_resolved": "10%"}, "Young's modulus": {"bar": "missed, with an error in a change of 17% (20% among films), against a bar of 11% and 81% for predicting no change", "least_change_taken_as_resolved": "22%"}}}, "atoms_in_the_cell": {"Cu": 46, "Zr": 54}, "density_g_per_cm3": 7.32, "youngs_modulus_gpa": null, "mean_coordination": 12.26, "mean_bond_length_angstrom": 2.975, "formation_energy_ev_per_atom": -0.037, "bulk_modulus_gpa": null, "shear_modulus_gpa": null, "failures": [], "structure_from_the_learned_potential": {"cubic_cell_side_angstrom": 12.141, "positions_angstrom": {"Cu": [[4.159, 10.923, 5.044], [0.812, 0.346, 12.019], [4.876, 9.399, 8.62], [9.771, 8.572, 5.298], [8.129, 3.899, 5.501], [1.956, 5.454, 7.844], [9.222, 2.866, 3.559], [10.866, 6.038, 1.707], [6.713, 3.305, 3.459], [11.563, 4.475, 7.808], [2.161, 7.35, 6.169], [2.766, 5.844, 10.13], [6.077, 11.597, 1.714], [5.264, 7.706, 0.692], [9.869, 11.339, 2.032], [7.007, 0.299, 11.461], [0.425, 5.334, 11.885], [7.371, 6.606, 8.409], [5.452, 3.214, 5.712], [3.76, 5.171, 5.983], [2.943, 9.732, 7.015], [2.169, 7.916, 8.639], [11.977, 6.804, 6.963], [12.122, 9.148, 9.618], [3.112, 2.524, 5.531], [7.486, 7.616, 1.525], [10.305, 1.139, 7.874], [9.286, 3.319, 7.861], [3.674, 11.404, 2.627], [11.098, 4.398, 3.705], [5.416, 2.133, 10.022], [0.965, 2.629, 4.151], [9.868, 0.418, 4.302], [8.66, 5.764, 0.368], [3.243, 11.919, 0.149], [5.605, 1.54, 7.509], [5.657, 6.512, 2.927], [0.413, 2.716, 0.056], [7.496, 7.892, 4.032], [11.694, 12.136, 6.223], [9.99, 10.484, 10.017], [1.301, 3.886, 9.761], [4.064, 7.932, 10.611], [5.169, 11.92, 9.424], [1.157, 11.23, 2.109], [1.484, 7.941, 11.194]], "Zr": [[2.937, 9.401, 0.971], [7.852, 0.91, 8.984], [0.068, 11.844, 8.984], [10.053, 0.684, 11.639], [11.427, 10.4, 4.008], [3.988, 3.919, 3.174], [10.122, 3.644, 0.832], [1.743, 0.234, 4.791], [7.815, 10.771, 4.087], [9.747, 8.509, 2.433], [8.683, 5.535, 3.244], [0.63, 7.874, 1.635], [1.064, 2.321, 7.454], [5.416, 4.841, 10.596], [10.254, 7.695, 11.604], [3.199, 0.149, 7.532], [9.826, 8.145, 8.524], [0.334, 9.403, 6.849], [5.287, 10.249, 11.561], [5.463, 9.239, 2.833], [2.408, 1.54, 2.027], [11.748, 10.247, 0.058], [10.783, 2.597, 5.69], [8.205, 10.197, 0.32], [4.625, 6.667, 8.208], [11.903, 7.139, 4.281], [5.212, 0.982, 4.031], [0.089, 6.399, 9.526], [1.19, 4.815, 5.45], [8.037, 1.292, 1.917], [11.024, 2.785, 9.912], [1.09, 4.602, 2.248], [6.167, 11.142, 6.805], [11.5, 1.38, 2.346], [9.328, 5.371, 9.851], [2.544, 10.24, 9.933], [9.569, 5.824, 6.417], [9.329, 10.913, 6.94], [4.675, 8.321, 5.671], [7.046, 7.462, 10.902], [7.442, 9.978, 9.364], [3.007, 6.811, 3.484], [2.913, 3.596, 11.972], [7.795, 1.381, 5.773], [2.146, 9.433, 4.09], [6.239, 5.737, 5.341], [2.501, 1.302, 10.184], [7.91, 3.004, 11.119], [5.189, 1.804, 0.684], [6.843, 4.082, 8.045], [7.447, 8.42, 6.619], [3.223, 6.25, 0.589], [3.767, 3.495, 8.214], [6.367, 4.754, 1.176]]}}, "structure_relaxed_by_dft": {"cubic_cell_side_angstrom": 12.121, "positions_angstrom": {"Cu": [[4.174, 10.904, 5.059], [1.188, 0.087, 11.979], [4.873, 9.376, 8.518], [9.717, 8.445, 5.376], [8.053, 3.874, 5.51], [1.912, 5.478, 7.805], [9.15, 2.83, 3.583], [10.807, 6.044, 1.704], [6.662, 3.286, 3.456], [11.515, 4.54, 7.835], [2.118, 7.343, 6.141], [2.813, 5.849, 10.041], [6.022, 11.55, 1.747], [5.196, 7.612, 0.651], [10.049, 11.236, 1.915], [6.919, 0.292, 11.516], [0.149, 5.137, 11.795], [7.368, 6.502, 8.386], [5.441, 3.179, 5.823], [3.674, 5.104, 5.952], [2.899, 9.831, 7.007], [2.218, 7.964, 8.581], [11.915, 6.908, 6.995], [12.085, 9.155, 9.462], [3.108, 2.536, 5.59], [7.43, 7.633, 1.511], [10.293, 1.094, 7.886], [9.31, 3.314, 7.813], [3.703, 11.412, 2.707], [11.04, 4.382, 3.698], [5.366, 2.154, 10.158], [1.096, 2.649, 4.105], [9.812, 0.335, 4.284], [8.565, 5.67, 0.418], [3.829, 0.13, 11.929], [5.662, 1.574, 7.663], [5.566, 6.499, 2.978], [0.479, 2.502, 0.011], [7.414, 7.849, 4.042], [11.584, 0.009, 6.145], [9.979, 10.62, 9.797], [1.279, 3.937, 9.789], [4.078, 7.94, 10.539], [5.137, 11.927, 9.52], [0.935, 11.17, 2.157], [1.505, 8.11, 11.101]], "Zr": [[2.848, 9.729, 0.833], [7.928, 0.885, 9.086], [0.229, 11.848, 8.867], [10.225, 0.7, 11.58], [11.391, 10.278, 4.066], [3.906, 3.824, 3.195], [10.182, 3.579, 0.878], [1.689, 0.201, 4.803], [7.708, 10.722, 4.126], [9.681, 8.515, 2.462], [8.623, 5.501, 3.224], [0.596, 7.927, 1.611], [1.04, 2.379, 7.401], [5.458, 4.933, 10.561], [10.206, 7.589, 11.629], [3.291, 0.28, 7.46], [9.731, 8.123, 8.616], [0.332, 9.483, 6.72], [5.363, 10.097, 11.654], [5.36, 9.139, 2.813], [2.454, 1.427, 1.941], [11.733, 10.175, 11.979], [10.759, 2.604, 5.665], [8.253, 10.18, 0.22], [4.623, 6.637, 8.145], [11.879, 7.122, 4.205], [5.211, 1.035, 4.161], [0.14, 6.456, 9.545], [1.035, 4.852, 5.448], [8.156, 1.078, 2.001], [10.959, 2.824, 9.905], [1.027, 4.51, 2.115], [6.178, 11.198, 6.826], [11.494, 1.39, 2.466], [9.393, 5.344, 9.892], [2.672, 10.341, 9.886], [9.54, 5.815, 6.346], [9.3, 10.791, 6.912], [4.582, 8.281, 5.637], [7.09, 7.448, 10.854], [7.345, 9.999, 9.365], [2.911, 6.651, 3.494], [3.053, 3.511, 11.935], [7.873, 1.349, 5.857], [2.177, 9.397, 4.007], [6.17, 5.687, 5.368], [2.414, 1.382, 10.076], [7.907, 2.985, 11.252], [5.369, 1.954, 0.992], [6.88, 3.974, 8.12], [7.329, 8.377, 6.628], [3.047, 6.337, 0.47], [3.759, 3.579, 8.284], [6.175, 4.873, 1.173]]}}, "notes_on_the_results": {"why_null": "Values of youngs_modulus_gpa, bulk_modulus_gpa and shear_modulus_gpa that aren't known to be sound are left out."}, "run_times": ["melt and quench on the learned potential PET-MAD-S 1.6, 6 runs (100 atoms): 4,202 to 6,326 s each on 4 vCPUs (AMD EPYC, Intel Xeon).", "r²SCAN relaxation in VASP, 6 runs (100 atoms): 2,224 to 3,133 s each on 16 vCPUs (AMD EPYC, Intel Xeon).", "r²SCAN elastic constants in VASP, 6 runs (100 atoms): 1,578 to 3,286 s each on 16 vCPUs (AMD EPYC, Intel Xeon)."]}